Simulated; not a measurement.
{"material": "amorphous Sn₆₁In₃₉ oxide", "nominal_atomic_percent": {"In": 13.9, "O": 64.35, "Sn": 21.75}, "how_its_cells_were_made": "The learned potential PET-MAD-S 1.6 cooled 6 melts of about 101 atoms (starting temperature 3400 to 3800 K) at 75 to 240 K/ps, with its pressure corrected to DFT's, to 45% of their starting temperature, and then to 300 K in a few ps. VASP, in r²SCAN+rVV10 without spin, then relaxed each glass's atoms and volume at 0 K. Springs kept the hot anions from pairing. So fast a quench leaves more disorder than a real glass has, and the composition may really crystallise or unmix.", "cells": 6, "density": {"method": "The volume that VASP's r²SCAN+rVV10 gave after the learned potential's quench.", "known_error": "It was 4% from the measured density (root mean square) in 45 oxide glasses and dense films.", "g_per_cm3": 6.76}, "thermal_conductivity": {"method": "Calculated by the harmonic theory of Allen and Feldman, in r²SCAN+rVV10 without spin, by our plane-wave PAW DFT code. That relaxed each cell's atoms again at its volume, to 0.003 eV/Å, and found its force constants by perturbation theory, at 500 eV and Γ. They were interpolated to 4×4×4 wavevectors, with the long-ranged forces of the Born charges. A mode's diffusivity sums its couplings to the others by the heat flux, and we gave that sum's delta function a Gaussian's standard deviation of 1 to 1.1 meV, which is four spacings of the lower half of the modes. The modes have Bose–Einstein statistics, and the structure is frozen at every temperature. Anharmonicity, the long free paths of sound waves, any electrons' heat and a film's interfaces are left out.", "known_error": "It usually reads low, and it failed its check on films. For about 55 bulk oxide glasses at room temperature, it gave a median 0.8 of the measured value, and 0.65 to 1.1 for eight in ten. About a quarter of those were measured as diffusivities, which we multiplied by our own heat capacities. For 19 oxide and nitride films the median was 0.8 too, but that range was 0.5 to 1.6, and it predicted the changes between one laboratory's films no better than assuming none. In–Zn and In–Ga–Zn oxides read 0.45 to 0.75, and no oxide of Hf or Zr could be checked. Other temperatures are nearly unchecked, and the cold values can be much lower still, as Si₃N₄'s was at 100 K.", "numerical_tests": "In tests on three to fourteen oxide cells each, other k-points, a higher cutoff or HSE06 moved the value at 300 K by under 2%. Twice the atoms moved Al₂O₃'s by 2%, and SiO₂'s by −1 ± 8%. VASP's force constants, with our own sum, agreed within 3% in two cells.", "cautions": ["Some of these results are doubtful; see the notes after them."], "at_300_k_w_per_m_k": 0.808, "its_standard_error_over_the_cells": 0.01, "by_cell_at_300_k_w_per_m_k": {"1": 0.775, "2": 0.808, "3": 0.84, "4": 0.862, "5": 0.767, "6": 0.798}, "thermal_diffusivity_at_300_k_mm2_per_s": 0.325, "by_temperature_w_per_m_k": {"100 K": 0.442, "150 K": 0.587, "200 K": 0.688, "250 K": 0.759, "300 K": 0.808, "400 K": 0.869, "500 K": 0.903, "600 K": 0.922}, "notes_on_the_results": {"cautions": ["In cell 6, some interpolated modes away from Γ are imaginary, and are left out."]}}, "minimum_thermal_conductivity": {"method": "Cahill and Pohl's formula, for comparison, with the speeds of sound from Voigt's averages of VASP's r²SCAN+rVV10 elastic constants. For those a learned potential proposed how the ions follow a strain.", "known_error": "For about 75 oxides and nitrides, the value at 300 K was a median 1.0 times the measured one, and 0.7 to 1.6 for eight in ten. Such cells' Young's moduli average about a fifth under the measured ones, so the speeds are probably a tenth low.", "longitudinal_and_transverse_speeds_km_per_s": [5.14, 2.61], "at_300_k_w_per_m_k": 0.94, "at_high_temperature_w_per_m_k": 1.1}, "thermodynamics": {"method": "Our harmonic sums over the same r²SCAN+rVV10 modes of our DFT code, at constant volume.", "known_error": "They weren't checked against measurements. They leave out anharmonicity, expansion, the glass transition and the configurational entropy.", "heat_capacity_j_per_g_k": {"100 K": 0.158, "150 K": 0.233, "200 K": 0.292, "250 K": 0.335, "300 K": 0.367, "400 K": 0.407, "500 K": 0.43, "600 K": 0.444}, "vibrational_entropy_at_300_k_j_per_k_and_mole_of_atoms": 20.6, "zero_point_energy_mev_per_atom": 65.9}, "vibrations": {"method": "Our sums over the same harmonic r²SCAN+rVV10 modes and Allen–Feldman diffusivities of our DFT code, with the cells pooled. A participation ratio is 1 where all atoms share a mode's energy equally.", "known_error": "They weren't checked against measurements. In four cells of various glasses, VASP's wavenumbers agreed within about 5 cm⁻¹ (root mean square). So small a cell describes the lowest band poorly, and overstates a localised mode's participation ratio.", "columns": ["per cent of the modes", "their mean diffusivity in mm²/s", "per cent of the conductivity at 300 K", "their mean participation ratio at Γ", "per cent of the infrared intensity at Γ, by the Born charges of every cell"], "by_wavenumber_per_cm": {"0 to 50": [1.7, 0.886, 6.1, 0.15, 0.4], "50 to 100": [7.9, 0.506, 15.9, 0.26, 1.2], "100 to 150": [10.8, 0.431, 18.1, 0.31, 2.2], "150 to 200": [9.6, 0.4, 14.5, 0.38, 4.9], "200 to 250": [9.4, 0.304, 10.5, 0.38, 6.9], "250 to 300": [7.8, 0.235, 6.4, 0.36, 8.5], "300 to 350": [6.3, 0.215, 4.5, 0.31, 8.8], "350 to 400": [5.8, 0.211, 3.8, 0.25, 9.7], "400 to 450": [6.2, 0.234, 4.2, 0.26, 13.2], "450 to 500": [6.5, 0.265, 4.5, 0.28, 12.1], "500 to 550": [6.0, 0.266, 3.9, 0.25, 9.4], "550 to 600": [6.0, 0.237, 3.1, 0.24, 8.6], "600 to 650": [5.4, 0.221, 2.4, 0.22, 5.6], "650 to 700": [4.8, 0.179, 1.6, 0.17, 4.7], "700 to 750": [3.4, 0.116, 0.6, 0.11, 2.8], "750 to 800": [1.9, 0.043, 0.1, 0.05, 1.0], "800 to 850": [0.4, 0.006, 0.0, 0.03, 0.2], "850 to 900": [0.1, 0.006, 0.0, 0.02, 0.0]}}, "dielectric_response": {"method": "Perturbation theory in r²SCAN+rVV10 by our DFT code, on a shifted 2×2×2 mesh, with the ions' part from the harmonic modes at Γ. One soft mode can dominate that part in a cell, so these are medians over every cell.", "known_error": "These weren't themselves checked against measurements. In 356 oxide cells both constants were a median 2% above those of a method in VASP, whose static constant erred by about 25% against measured oxides. That one was 1.6 to 1.8 times too high for five of nine films with much La or Zr, and only 0.4 to 0.6 of the four highest measured constants, those of Nb₂O₅, SrTa₂O₆, LaLuO₃ and a bismuth borate.", "electronic_dielectric_constant": 4.4, "static_dielectric_constant": 17.7, "mean_born_charges_e": {"In": 3.39, "O": -2.11, "Sn": 4.09}}, "notes_on_the_results": {"remarks": ["1 of the 6 melts showed Bragg peaks at first, and ended amorphous only when cooled again, faster."]}, "run_times": ["r²SCAN+rVV10 relaxation, perturbation theory with a field and Allen–Feldman sums in our DFT code, 6 runs (101 atoms): 574 to 852 s each on 16 vCPUs (AMD EPYC)."]}